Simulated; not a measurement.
{"formula": "CsNO2", "space_group": "P3_121", "property": "point defect", "of": {"defect": "Cd on Cs's site"}, "method": {"name": "HSE06 supercell at one k-point, with the atoms held where r²SCAN left them after a search in PBEsol, and corrected for its size", "program": "VASP 6.6.1, with our DFT code for the band gap and the permittivities, and pydefect 0.10.1 for the correction"}, "notes": ["Charges from +1 to −1 were calculated, in a supercell of 48 atoms whose images lie 9.9 Å apart. There, at one mean-value k-point, away from Γ, VASP relaxed twelve defect structures with PBEsol, and then, with r²SCAN, the best at each charge that the defect held. A relaxation stops, often at its first step in the second functional, once it is predicted to gain under 4 meV more in the first or 8 meV in the second, and that gain is counted. One that runs out of steps may have up to 50 meV left. The size correction (after Kumagai and Oba) uses a static permittivity of 6.1 to 6.8 by axis.", "Only the nearest neighbours are listed, so longer bonds may be left out.", "The remaining notes are on the crystal's structure and ground state.", "The gap in r²SCAN is typically 20 to 30% too narrow, by our tests."], "caution": "Some of these results are doubtful; see the notes after them.", "values": {"host_band_gap_eV": 4.29, "stable_charges": null, "transition_levels": [{"charges": "+1/-1", "above_valence_band_eV": null, "below_conduction_band_eV": null}]}, "structure": {"cell": {"a": 5.934, "c": 7.889}, "sites": [["Cs", "3a", 0.303, 0, "1/3"], ["N", "3b", 0.3166, 0, "5/6"], ["O", "6c", 0.1087, 0.4847, 0.0524]], "relaxed_in": "r²SCAN", "starting_structure": "a calculated one from the Materials Project"}, "ground_state": {"method": "r²SCAN", "program": "our DFT code", "energy_above_hull_meV_per_atom": 0, "magnetic_order": "none"}, "notes_on_the_results": {"notes": ["VASP then ran HSE06 on three of the defect's structures and on the perfect cell, with the atoms held. Those are the states that were stable in r²SCAN or might become so, and the hybrid hasn't tested any other charge. The valence-band top is the perfect cell's highest level, moved by r²SCAN's step from its k-point to the true top, and the gap of 4.3 eV is HSE06's by our DFT code.", "The study in r²SCAN has these doubts. At a charge of −1, but for the move of the conduction-band bottom to HSE06's, electrons are bound hardly more deeply than in the perfect crystal, if at all, and may lie on the host. So that charge isn't counted. Whether a charge more negative than +1 is stable isn't known, since that turns on an energy that this method can't give. The hybrid ran only on its structures, so a level beside a charge of −1 isn't settled here either.", "As the Fermi level rises through the gap, the defect's charge seems to go from +1 to −1. (+1/−1) isn't settled, and came out 2.51 eV above the valence-band top and 1.78 eV below the conduction-band bottom. It takes more than one electron at once (negative U), and there the charge 0 lies 0.24 eV higher.", "Counting from the valence-band top, the study from r²SCAN's energies, in the same gap, has (+1/−1) at 2.58 eV. Not all of that study's levels are settled.", "At a charge of +1, it has 7 O at 2.28 to 2.86 Å and 2 N at 2.85 to 3.00 Å, where Cs had 8 O at 3.09 to 3.47 Å and 4 N at 3.45 to 3.76 Å (of which 2 N are now 4.20 to 4.48 Å away and 1 O is now 3.81 Å away), and lies 0.9 Å off the site, and 3 O atoms have moved 1.3 to 1.5 Å towards the defect's site. At a charge of −1, it has 8 O at 3.14 to 3.71 Å and 4 N at 3.64 to 3.90 Å, where Cs had 8 O at 3.09 to 3.47 Å and 4 N at 3.45 to 3.76 Å.", "At a charge of +1, HSE06 leaves a force of 0.9 eV/Å, net of any in the perfect cell, on an atom, so that state might gain up to some tenths of an eV by relaxing.", "At a charge of +1, 0 and −1 at least one starting structure didn't settle, or rearranged the whole cell, and is left out.", "HSE06 often makes so wide a gap too narrow, by a few tenths of an eV or, in the widest, by over 2 eV, so levels may lie further from one edge or both than is given, and one just inside the true gap may be missed."], "on_the_method": {"known_error": "Twenty donors' levels were 0.13 eV from measured ones on average, but the eight deeper than 0.1 eV were 0.3 off and the worst 1.2."}}, "run_times": {"this_property": ["Our DFT code, r²SCAN single point (12 atoms, 36 k-points): 9 s on 4 vCPUs (Intel Xeon).", "Our DFT code, HSE06 single point with band energies (12 atoms, 36 k-points, bands at 3 k-points): 27 s on 16 vCPUs (AMD EPYC).", "Our DFT code, r²SCAN single point with band energies (12 atoms, 100 k-points, bands at 4 k-points): 20 s on 4 vCPUs (Intel Xeon).", "Our DFT code, r²SCAN DFPT Γ-point phonons, permittivity and Born charges with their ground state (12 atoms, 100 k-points, further k-points of its own for the field's response): 17 s on 16 vCPUs (AMD EPYC).", "pydefect, finite-size charge corrections, 13 runs: 2 to 3 s each on 4 vCPUs, summing to 29 s.", "Its runs, timed or not, include those on the perfect crystal, and the semilocal search for the defect's structures."]}}